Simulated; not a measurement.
{"formula": "TiN", "space_group": "Fm-3m", "property": "vacancy", "of": {"defect": "Ti vacancy", "charge": 0}, "method": {"name": "r²SCAN supercell, relaxed in a fixed cell", "program": "dft", "known_error": "In 25 pure metals the vacancy's energy was 0.3 eV from the measured one on average and up to 1.1 eV off; no alloy or metallic compound was checked, and of magnetic compounds only two oxides, whose O vacancies were 0.3 and 0.9 eV too high."}, "notes": ["It is in a supercell of 72 atoms that repeats every 9.5 Å.", "In the compound the chemical potential of Ti is at most its element's, and wherever it is lower, the vacancy costs less by as much."], "structure": {"cell": {"a": 4.232}, "sites": [["Ti", "4a", 0, 0, 0], ["N", "4b", 0.5, 0.5, 0.5]], "relaxed_in": "r²SCAN", "starting_structure": "a measured one from the Crystallography Open Database"}, "values": {"formation_energy_with_its_atom_put_in_its_element_eV": 3.04, "the_same_with_no_atom_moved_eV": 3.93, "element_as": "ω-Ti (space group P6/mmm, lower in r²SCAN than its usual form)", "change_of_net_moment_muB": 0.0}, "ground_state": {"method": "r²SCAN", "program": "dft", "energy_above_hull_meV_per_atom": 0, "magnetic_order": "none"}, "notes_on_the_results": {"notes": ["Relaxing moves the nearest atoms: 6 N by 0.07 Å outwards on average.", "A learned potential (PET-OMat) gave DFT its first guess, and found no other low minimum by pushing the atoms around this vacancy."]}, "run_times": {"this_property": ["The learned potential PET-OMat, relaxations of a supercell with a vacancy (71 atoms, 1 defect position): 38 s on 16 vCPUs (Intel Xeon).", "r²SCAN relaxation in a fixed cell, 2 runs (3×3×3 k-mesh, 4 steps): 73 s (72 atoms) and 2.2 min (71 atoms) on 16 vCPUs.", "r²SCAN single point, 4 runs (71 atoms): from 21 s (3×3×3 k-mesh) to 2.3 min (6×6×6 k-mesh) on 16 vCPUs, summing to 5.9 min.", "r²SCAN single point, 2 runs (2 atoms): 10 s (972 k-points) and 69 s (7,776 k-points) on 4 vCPUs.", "Together these used 2.7 vCPU-hours.", "Its runs, timed or not, include those on the perfect crystal, but not any shared ones behind its element's energy."]}}